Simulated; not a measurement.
{"formula": "Y4SbPS2", "space_group": "P2/m", "property": "Mössbauer parameters", "of": {"nucleus": "121Sb"}, "method": {"name": "r²SCAN", "program": "dft", "known_error": "In our tests its isomer shifts missed 16 measured ones by 0.5 mm/s on average, and its quadrupole couplings missed 83 measured ones of various elements, three of them Sb's, by 10% in the median."}, "notes": ["The parameters are for atoms at rest. Velocities are for the γ ray of 37.13 keV. The coupling is eQVzz, for the ground level's tabulated quadrupole moment Q of −543 mb (Stone, IAEA, INDC(NDS)-0833, 2021).", "The isomer shift is against InSb, from the density at the nucleus by a straight line that is fitted to the measured shifts of 16 sites. In our tests that line put InSb itself at +0.47 mm/s, and not at zero. How well it ranks similar crystals hasn't been tested.", "Spin–orbit coupling is left out, which can move the gradients at and beside Sb. In our tests it moved some heavy elements' by next to nothing, and Bi's in Bi₂Se₃ by over half."], "values": {"sites": {"Sb": {"isomer_shift_mm_per_s": 1.63, "quadrupole_coupling_mm_per_s": -0.74, "Vzz_1e21_V_per_m2": 1.68, "asymmetry": 0.43, "Vzz_axis": "at 76° to its shortest bond (to Y)"}}}, "structure": {"cell": {"a": 6.996, "b": 4.059, "c": 7.101, "beta": 109.48}, "sites": [["Y", "2m", 0.2496, 0, 0.7351], ["Y", "2n", 0.2618, 0.5, 0.2705], ["Sb", "1a", 0, 0, 0], ["P", "1f", 0, 0.5, 0.5], ["S", "1e", 0.5, 0.5, 0], ["S", "1g", 0.5, 0, 0.5]], "relaxed_in": "r²SCAN", "starting_structure": "a calculated one from the Alexandria database"}, "ground_state": {"method": "r²SCAN", "program": "dft", "energy_above_hull_meV_per_atom": 65, "magnetic_order": "none"}, "notes_on_the_results": {"notes": ["By Löwdin's projections, Sb's valence shell holds 1.46 s and 3.98 p electrons, of which the p orbital along the axis of Vzz holds 1.33 electrons, and the two across it 1.32 each on average. These counts move charge from anions to cations, so they compare only between sites with like neighbours, and to about 0.03 electron. In our tests an imbalance of under 0.2 electron followed the gradient poorly. In a few test crystals an s electron was worth about −19 mm/s of shift, and a p electron +1."]}, "run_times": {"this_property": ["r²SCAN single point with electric field gradients, 2 runs (8 atoms): 14 s (960 k-points) and 29 s (2,000 k-points) on 16 vCPUs (Intel Xeon).", "r²SCAN single point (8 atoms, 432 k-points): 11 s on 16 vCPUs (Intel Xeon).", "Together these used 14 vCPU-minutes."]}}